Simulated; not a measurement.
{"formula": "Y2Pt4GaAl", "space_group": "P-3m1", "property": "optical response and colour of a metal", "method": {"name": "r²SCAN", "program": "dft", "known_error": "In our tests on 21 metals, its reflectance near 633 nm missed the measured one by 4 percentage points in the median, but by 19 to 28 in copper, TiN and AuAl₂, and in an earlier test by 38 in VN."}, "notes": ["The spectrum is that of independent particles, without local fields or spin–orbit coupling. The free electrons' damping isn't calculated, but taken as 0.1 eV. The transitions between bands are smeared by 0.1 eV, and their lifetimes, which would smooth peaks and dips, are left out.", "A reflectance is a flat surface's at normal incidence, and the colour is that of its mirror reflection in daylight. They and ε are means over polarisations. The film is free-standing and has that mean ε, and the sunlight is AM1.5G. The sphere is far smaller than the wavelength, and a value for a range is a mean over photon energy. The dip is the lowest clear local minimum from 390 to 750 nm, and its place is only rough.", "The lowest plasmon is taken as the first energy at which ε₁ rises through zero with an ε₂ under 2, or under 5 if that zero is sharp. The strongest peak of energy loss can lie far higher. Over 8 eV ε₁ often grazes zero, so the plasmon can be many eV wide, and another zero could have counted. Its energy hasn't been tested against measurement."], "values": {"unscreened_plasma_energy_of_free_electrons_eV": 4.9, "least_unscreened_plasma_energy_over_polarisations_eV": 4.11, "polarisation_of_plasmon_and_onset": "across c", "lowest_plasmon_eV": 13.61, "interband_onset_eV": null, "reflectance_percent": {"450 nm": 45, "550 nm": 48, "633 nm": 56, "650 nm": 58}, "permittivity_at_633_nm": {"ε1": -5.0, "ε2": 12}, "dip_in_reflectance": {"wavelength_nm": 400, "reflectance_percent": 39}, "interband_ε2": {"0.5 eV": 70, "0.75 eV": 54, "1 eV": 33, "1.25 eV": 22, "1.5 eV": 19, "2 eV": 11, "3 eV": 9.0, "5 eV": 6.8}, "plasmonic_quality_−ε1/ε2_at_633_nm": 0.43, "colour_CIELAB": {"L*": 75, "a*": 5, "b*": 5, "C*": 7}, "sunlight_absorbed_by_an_opaque_piece_percent": 39, "daylight_through_a_10_nm_film_percent": 38, "width_of_hyperbolic_range_eV": 0.0, "absorption_of_a_small_sphere_in_water_um2_per_um3": {"400 to 700 nm": 23, "700 to 1350 nm": 5.1}, "mean_interband_ε2_from_800_to_2500_nm": 38}, "structure": {"cell": {"a": 4.329, "c": 9.188}, "sites": [["Y", "2d", "1/3", "2/3", 0.2492], ["Pt", "2d", "1/3", "2/3", 0.5818], ["Pt", "2d", "1/3", "2/3", 0.9168], ["Ga", "1a", 0, 0, 0], ["Al", "1b", 0, 0, 0.5]], "relaxed_in": "r²SCAN", "starting_structure": "a calculated one from the Open Quantum Materials Database"}, "ground_state": {"method": "r²SCAN", "program": "dft", "energy_above_hull_meV_per_atom": 30, "magnetic_order": "none"}, "notes_on_the_results": {"notes": ["The free electrons' plasma energy is 4.90 eV (5.3 across c and 4.1 along c). The plasmon is given for light polarised across c, where the crystal conducts best. That polarisation's ε₁ first rises through zero at 2.99 eV, but with an ε₂ of 8.7 that is too damped to count as a plasmon. The lowest zero that is sharp, or has little loss, is the plasmon at 13.61 eV.", "Up to 8 eV, the mean ε₂ of the transitions between bands has a local peak of 8.6 at 5.6 eV. For light polarised across c, the ε₂ of the transitions between bands is already over 1 at 0.3 eV, the lowest energy that is looked at, so no onset is given. A clear window, in which it stays under 1 just above the plasmon, is looked for only where the plasmon lies under 5 eV.", "At 633 nm, by axis, ε is −7.0 + 11i across c and −1.1 + 12i along c. Depending on the polarisation, it reflects 60% across c and 48% along c, a contrast of 13 points by the unrounded values.", "The absorption of a small sphere of it in water has no strong, clear peak between 0.5 and 5 eV, but rises to 55 μm² per μm³ by 5 eV. The sphere's plasmon needs ε₁ near −3.5 and a small ε₂.", "From 7.02 eV to 7.56 eV, ε₁ is negative for one polarisation and positive for another, and that is the widest of several such stretches. But to count as hyperbolic it has to be larger in size than ε₂ in both, and no such range is 0.05 eV wide. Within that stretch it comes nearest at 7.32 eV, where ε is −1.5 + 4.9i across c and 0.81 + 5.1i along c."]}, "run_times": {"this_property": ["r²SCAN single point with independent-particle optics (8 atoms, 500 k-points, 131 bands, k·p interpolation between the k-points): 91 s on 4 vCPUs (AMD EPYC)."]}}